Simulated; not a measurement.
{"formula": "BaAlF5", "space_group": "P2_1", "property": "large polarons", "method": {"name": "r²SCAN, by Fröhlich's model and Feynman's solution of it, from the band masses, the Born charges and the vibrations at Γ", "program": "dft", "known_error": "In our tests on six simple semiconductors and halides, the electrons' coupling lay within 20% of the value that follows from measurements in five (listed by Devreese, arXiv:cond-mat/0004497) and was half of it in CuCl (whose measured phonon we took from memory), and holes, edges of d or f bands and compounds of Pb, Bi or Po weren't tested."}, "notes": ["Masses are in electron masses, at the polar phonons' energy from each band edge, and α is the Fröhlich coupling. The model leaves out short-range forces, which can trap a carrier whatever its α.", "The remaining notes are on the crystal's structure and ground state.", "A real form can lie above another if it is made at high pressure or temperature. DFT can also misrank two forms, as r²SCAN puts rutile above anatase, and hcp Co above bcc.", "The gap of a halide in r²SCAN is typically 25 to 35% too narrow, by our tests."], "values": {"electron_frohlich_coupling": 5.16, "electron_polaron_binding_meV": 211, "electron_polaron_mass_m_e": 2.2, "hole_frohlich_coupling": 24.1, "hole_polaron_binding_meV": null, "hole_polaron_mass_m_e": null, "mean_longitudinal_polar_phonon_meV": 38}, "structure": {"cell": {"a": 5.257, "b": 9.672, "c": 7.383, "beta": 91.17}, "sites": [["Ba", "2a", 0.0147, 0, 0.387], ["Ba", "2a", 0.4856, 0.3459, 0.1401], ["Al", "2a", 0.017, 0.6308, 0.0758], ["Al", "2a", 0.4745, 0.2356, 0.6311], ["F", "2a", 0.0128, 0.7593, 0.9019], ["F", "2a", 0.0475, 0.5141, 0.2585], ["F", "2a", 0.2, 0.2453, 0.7953], ["F", "2a", 0.2306, 0.5331, 0.9424], ["F", "2a", 0.2496, 0.0497, 0.0307], ["F", "2a", 0.2475, 0.252, 0.448], ["F", "2a", 0.2735, 0.7369, 0.5279], ["F", "2a", 0.2949, 0.7296, 0.1749], ["F", "2a", 0.4407, 0.0555, 0.6376], ["F", "2a", 0.4882, 0.4171, 0.6588]], "relaxed_in": "r²SCAN", "starting_structure": "a measured one from the Crystallography Open Database"}, "ground_state": {"method": "r²SCAN", "program": "dft", "energy_above_hull_meV_per_atom": 9, "magnetic_order": "none"}, "notes_on_the_results": {"notes": ["ε∞ is 2.21 and ε₀ is 10.6, and 1/ε∞ − 1/ε₀, as a mean over directions, is 0.358. The longitudinal polar modes that screen most lie between 15 and 90 meV. One mean stands for them only roughly.", "Electrons, at Γ: the conductivity mass is 0.51, and α uses ⟨√m⟩² = 0.51. Summed over the polar modes, α is 5.16, and with a mean phonon of 38 meV the length √(ħ/2mω) is 14.0 Å. The polaron is bound by 211 meV, and its mass is 2.2.", "Holes, at Γ: the conductivity mass is 11, and α uses ⟨√m⟩² = 11. Summed over the polar modes, α is 24.12, and with a mean phonon of 38 meV the length √(ħ/2mω) is 3.0 Å. The polaron is bound by 2430 meV, and its mass is 91000. With the band's anisotropy, the coupling adds to the polaron's mass, to first order, as α = 30.13 would in a round band. By direction and band, the masses run from about 3.6 to 24 or more, so one mass stands for them only roughly. The polaron's binding and mass count as no value, since so strongly coupled a carrier may well trap itself and hop, which a large polaron's model doesn't describe. Many carriers would lie further from the edge than the band was followed, so the conductivity mass and the polaron's mass are rough.", "Each band within 0.12 eV of an edge is calculated out to 0.4 Å⁻¹ from it, and interpolated smoothly between the calculated directions. The conductivity mass is from the carriers' mean squared speed in those bands, by Boltzmann's weights. Their kT is set to two fifths of the phonons' energy, so that a parabolic band's current would be carried at that energy.", "For the coupling and the range of masses, a band is taken as a parabola in each direction, which understates α and the polaron's mass where it flattens further out. Where it doesn't reach the phonons' energy, the parabola is fitted where it comes nearest to that, and is rough. In the coupling, a split-off band counts by its Boltzmann factor at 300 K, or is left out if it's over 0.04 eV away and flat in some direction. A polaron's mass is the conductivity mass times the factor that Feynman's whole solution gives for the ellipsoid that best fits its band.", "The remaining notes are on the crystal's structure and ground state.", "The crystal lies 9 meV per atom above another structure of this formula, a measured one (COD 1000129) in space group P2_12_12_1."]}, "run_times": {"this_property": ["r²SCAN DFPT Γ-point phonons, permittivity and Born charges with their ground state (28 atoms, 24 k-points, further k-points of its own for the field's response): 80 s on 16 vCPUs (AMD EPYC).", "r²SCAN single point with band energies (28 atoms, 24 k-points, bands at 105 k-points): 37 s on 16 vCPUs (AMD EPYC).", "Together these used 31 vCPU-minutes."]}}